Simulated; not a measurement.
{"formula": "AgC6F5", "space_group": "Cmcm", "property": "large polarons", "method": {"name": "r²SCAN+rVV10, by Fröhlich's model and Feynman's solution of it, from the band masses, the Born charges and the vibrations at Γ, with the response to a field in r²SCAN", "program": "dft", "known_error": "In our tests on six simple semiconductors and halides, the electrons' coupling lay within 20% of the value that follows from measurements in five (listed by Devreese, arXiv:cond-mat/0004497) and was half of it in CuCl (whose measured phonon we took from memory), and holes, edges of d or f bands and compounds of Pb, Bi or Po weren't tested."}, "notes": ["Masses are in electron masses, at the polar phonons' energy from each band edge, and α is the Fröhlich coupling. The model leaves out short-range forces, which can trap a carrier whatever its α.", "Here k is in the reciprocal vectors of the cell that is given.", "The remaining notes are on the crystal's structure and ground state.", "r²SCAN+rVV10 puts Cu's and Ag's filled d levels too high, so such a compound's gap is typically 1 to 2 eV too narrow, and can close."], "caution": "Some of these results are doubtful; see the notes after them.", "values": {"electron_frohlich_coupling": null, "electron_polaron_binding_meV": null, "electron_polaron_mass_m_e": null, "hole_frohlich_coupling": null, "hole_polaron_binding_meV": null, "hole_polaron_mass_m_e": null, "mean_longitudinal_polar_phonon_meV": null}, "structure": {"cell": {"a": 9.677, "b": 11.279, "c": 5.517}, "sites": [["Ag", "4a", 0, 0, 0], ["C", "4c", 0, 0.1503, 0.25], ["C", "4c", 0, 0.4008, 0.25], ["C", "8g", 0.1216, 0.2168, 0.25], ["C", "8g", 0.1239, 0.3393, 0.25], ["F", "4c", 0, 0.5186, 0.25], ["F", "8g", 0.2429, 0.3996, 0.25], ["F", "8g", 0.245, 0.1619, 0.25]], "relaxed_in": "r²SCAN+rVV10", "starting_structure": "a measured one from the Crystallography Open Database"}, "ground_state": {"method": "r²SCAN+rVV10", "program": "dft", "energy_above_hull_meV_per_atom": 391, "magnetic_order": "none"}, "notes_on_the_results": {"notes": ["A polar vibration is so soft that the coupling depends on small errors in the forces. The lowest polar one lies at 50 cm⁻¹, and its kinetic energy is 68% Ag, 22% F and 10% C. Adding (2.5 meV)² to the square of each vibration's energy changes the coupling by more than our limit of 8%.", "ε∞ is 3.03 and ε₀ is 3.56, and 1/ε∞ − 1/ε₀, as a mean over directions, is 0.0505. The longitudinal polar modes that screen most lie between 7 and 183 meV. One mean stands for them only roughly. Of all this, only ε∞ counts as a value.", "Electrons, at a point near k = (0.06, 0.61, 0.37): the conductivity mass is 1.5, and α uses ⟨√m⟩² = 1.8. Summed over the polar modes, α is 1.63, and with a mean phonon of 36 meV the length √(ħ/2mω) is 7.7 Å. The polaron is bound by 60.5 meV, and its mass is 2.2. With the band's anisotropy, the coupling is taken to add to the polaron's mass as α = 2.14 would in a round band. By direction and band, the masses run from about 0.74 to 6.0 or more, so one mass stands for them only roughly. None of these numbers for the electrons counts as a value, since they rest on that soft vibration.", "Holes, at the zone-boundary point k = (0, 1, 0): the conductivity mass is 0.97, and α uses ⟨√m⟩² = 1.2. Summed over the polar modes, α is 1.38, and with a mean phonon of 35 meV the length √(ħ/2mω) is 9.7 Å. The polaron is bound by 49.6 meV, and its mass is 1.3. With the band's anisotropy, the coupling is taken to add to the polaron's mass as α = 1.70 would in a round band. By direction and band, the masses run from about 0.61 to 5.5 or more, so one mass stands for them only roughly. None of these numbers for the holes counts as a value, since they rest on that soft vibration."]}, "run_times": {"this_property": ["r²SCAN+rVV10 finite-difference Γ-point phonons with their ground state (24 atoms, 32 k-points): 86 s on 16 vCPUs (AMD EPYC).", "r²SCAN DFPT permittivity and Born charges with their ground state (24 atoms, 32 k-points, further k-points of its own for the field's response): 15 s on 16 vCPUs (AMD EPYC).", "r²SCAN+rVV10 single point with band energies, 2 runs (24 atoms, 32 k-points): 9 s (bands at 56 k-points) and 23 s (bands at 393 k-points) on 16 vCPUs (AMD EPYC).", "r²SCAN+rVV10 single point with band energies (24 atoms, 32 k-points, bands at 1 k-point): 11 s on 4 vCPUs (AMD EPYC).", "Together these used 36 vCPU-minutes."]}}